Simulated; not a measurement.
{"formula": "La2CuIn7", "space_group": "P4mm", "property": "electric field gradients and quadrupole couplings", "method": {"name": "r²SCAN", "program": "dft", "known_error": "In our tests on 74 crystals, 83 quadrupole couplings of various elements lay typically 10% from the measured ones, and within 25% four times in five, though small ones can be far off."}, "notes": ["Spin–orbit coupling is left out, which can move the gradients at and beside In. In our tests it moved some heavy elements' by next to nothing, and Bi's in Bi₂Se₃ by over half."], "caution": "Some of these results are doubtful; see the notes after them.", "structure": {"cell": {"a": 4.696, "c": 11.704}, "sites": [["La", "1a", 0, 0, 0], ["La", "1b", 0.5, 0.5, 0.4854], ["Cu", "1a", 0, 0, 0.3618], ["In", "1a", 0, 0, 0.5757], ["In", "1b", 0.5, 0.5, 0.1081], ["In", "1b", 0.5, 0.5, 0.8757], ["In", "2c", 0.5, 0, 0.2593], ["In", "2c", 0.5, 0, 0.7304]], "relaxed_in": "r²SCAN", "starting_structure": "a guess, made by putting other elements into another crystal's structure, and relaxing or resizing it with learned potentials"}, "values": {"sites": null}, "ground_state": {"method": "r²SCAN", "program": "dft", "energy_above_hull_meV_per_atom": 55, "magnetic_order": "none"}, "notes_on_the_results": {"notes": ["The gradients are for atoms at rest. Vzz is the tensor's principal value of largest size, in 10²¹ V/m², and η its asymmetry. C_Q is the size of eQVzz/h, for ⁶³Cu, which has spin 3/2 and Q = −220 mb (Stone, IAEA, INDC(NDS)-0833, 2021). A site's number counts its element's sites in the structure's order. None is given as a value, since a gradient at Cu didn't settle.", "The gradient at Cu didn't settle, since its Vzz of about −0.07 changes by 0.04 on a coarser mesh of k-points.", "Vzz at other sites: La1 +4.86, La2 +4.71, In1 −4.08, In2 +2.24, In3 +0.12, In4 +9.60, In5 −8.57. Vzz at In3 is unsure, since it changes much with the k-points.", "At another element's site that isn't called unsure, a coarser mesh of k-points may change the gradient by up to a quarter, or by 0.04 × 10²¹ V/m² where it is small."]}, "run_times": {"this_property": ["r²SCAN single point with electric field gradients, 2 runs (10 atoms): 15 s (726 k-points) and 18 s (1,568 k-points) on 16 vCPUs (AMD EPYC)."]}}